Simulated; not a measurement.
{"formula": "KNaTeBr6", "space_group": "P312", "property": "band gap", "method": {"name": "HSE06, without phonons or spin–orbit coupling, but for the values that name the coupling", "program": "dft", "known_error": "In our tests on 150 semiconductors to which it gave 1 to 4 eV, HSE06 missed the measured gap by 0.3 eV on average, and was up to about 1 eV too narrow in ionic ones."}, "notes": ["HSE06's band edges were sought on its k-mesh, at points where the ground state's bands lie at or near their edges, and where its own levels pointed to a narrower gap. So a place that symmetry doesn't fix is usually taken from those bands, and is only rough.", "The change that spin–orbit coupling makes to the gap is from HSE06 made self-consistent with it.", "In our tests on 16 gaps under 4 eV, HSE06 with the coupling was 0.2 eV narrower than measured on average, and it can be 1 eV narrower in an ionic crystal.", "Coordinates of k are in the reciprocal axes of the conventional cell."], "structure": {"cell": {"a": 7.296, "c": 6.808}, "sites": [["K", "1a", 0, 0, 0], ["Na", "1d", "1/3", "2/3", 0.5], ["Te", "1f", "2/3", "1/3", 0.5], ["Br", "6l", 0.3763, 0.0194, 0.7336]], "relaxed_in": "r²SCAN+rVV10", "starting_structure": "a calculated one from the Alexandria database"}, "values": {"band_gap_eV": 3.19, "gap_type": "indirect", "valence_top_at": "A", "conduction_bottom_at": "near k = (0.33, 0.33, 0.22)", "least_direct_gap_eV": 3.23, "least_direct_gap_at": "near k = (0.33, 0.33, 0.22)", "band_gap_with_spin_orbit_eV": 2.83, "least_direct_gap_with_spin_orbit_eV": 2.87}, "ground_state": {"method": "r²SCAN+rVV10", "program": "dft", "energy_above_hull_meV_per_atom": 42, "band_gap_eV": 2.74, "band_gap_with_spin_orbit_eV": 2.4, "magnetic_order": "none"}, "run_times": {"this_property": ["HSE06 single point with band energies, 2 runs (9 atoms): 22 s (12 k-points, bands at 3 k-points) and 35 s (4×4×4 k-mesh, bands at 2 k-points) on 16 vCPUs (Intel Xeon).", "HSE06+SOC single point with band energies (9 atoms, 12 k-points, bands at 3 k-points): 2.7 min on 16 vCPUs (Intel Xeon).", "Together these used 58 vCPU-minutes."]}}